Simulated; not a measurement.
{"formula": "CuGe2As3", "space_group": "Cc", "property": "surface energy and work function", "of": {"face": "(1 1 0)", "terminations": ["As, with Ge at 0.67 Å and As at 0.87 Å beneath it as cut", "Cu, with As at 0.63 Å beneath it as cut"]}, "method": {"name": "r²SCAN on a slab", "program": "dft", "known_error": "In our r²SCAN tests, work functions were 0.2 eV too low on average and up to 0.7 (37 faces of 16 crystals), and five elements' mean surface energies within 21% of measurement; compounds' are untested."}, "notes": ["The surface stress is rough: in our test on one face of a metal, it went from 0.8 to 1.9 N/m with the mesh and the thickness.", "The cut breaks 6.5 Cu–As (2.35 to 2.36 Å) and 4.3 Ge–As (2.43 to 2.49 Å) bonds per nm², for the two new faces together.", "The slab's two sides differ, so its energy and stress are their means, and any pair of numbers is in the order of the terminations.", "The slab is bare and stoichiometric. A learned potential (PET-OMat) chose its cut and starting positions, from which r²SCAN relaxed it, with its middle held. A reconstruction may have been missed, and no other thickness was tried."], "caution": "Some of these results are doubtful; see the notes after them.", "values": {"mean_surface_energy_J_per_m2": 0.8, "work_function_eV": [4.88, 4.89], "mean_tensile_surface_stress_averaged_over_directions_N_per_m": 0.7, "outer_atoms_move_out_from_slab_middle_A": [{"As": -0.18}, {"Cu": -1.18}]}, "structure": {"cell": {"a": 6.841, "b": 11.891, "c": 6.861, "beta": 109.19}, "sites": [["Cu", "4a", 0, 0.0835, 0], ["Ge", "4a", 0.0003, 0.2486, 0.509], ["Ge", "4a", 0.0206, 0.4179, 0.0104], ["As", "4a", 0.3654, 0.0818, 0.128], ["As", "4a", 0.3848, 0.254, 0.6248], ["As", "4a", 0.3942, 0.4224, 0.1394]], "relaxed_in": "r²SCAN", "starting_structure": "a calculated one from the Alexandria database", "slab": {"atoms": 24, "thickness_A": 11.4, "surface_cell": {"a": 6.86, "b": 6.86, "gamma": 80.6}}}, "ground_state": {"method": "r²SCAN", "program": "dft", "energy_above_hull_meV_per_atom": 0, "magnetic_order": "none"}, "notes_on_the_results": {"notes": ["Relaxing forms new Cu–Cu bonds of 2.39 Å.", "It moves Cu atoms by up to 1.9 Å, so the values are of a face that has rearranged, and may no longer end as it was cut.", "Another cut of this face gives 0.8 J/m², as the mean of its two sides."]}, "run_times": {"this_property": ["The learned potential PET-OMat, first guess at the structure, which DFT may not use (12 atoms): 8 s on 4 vCPUs (AMD EPYC).", "The learned potential PET-OMat, screening and relaxations of candidate slabs, 3 runs (at most 112 atoms): from 28 s (1 face) to 4.2 min (15 faces) on 16 vCPUs, summing to 5.5 min.", "r²SCAN relaxation in a fixed cell (24 atoms, 36 k-points, cell with vacuum, 8 steps): 7 s on one H100 GPU.", "r²SCAN relaxation in a fixed cell (24 atoms, 36 k-points, cell with vacuum, 6 steps): 7.3 min on 4 vCPUs (Intel Xeon Platinum 8488C).", "r²SCAN single point (24 atoms, 64 k-points, cell with vacuum): 53 s on 16 vCPUs (AMD EPYC).", "r²SCAN single point, 3 runs: from 2.3 min (12 atoms, 704 k-points) to 8.0 min (24 atoms, 64 k-points, cell with vacuum) on 4 vCPUs (Intel Xeon), summing to 16 min.", "r²SCAN relaxation in a fixed cell, 2 runs (cell with vacuum): 2.4 min (24 atoms, 36 k-points, 9 steps) and 5.0 min (48 atoms, 18 k-points, 6 steps) on 16 vCPUs (Intel Xeon).", "r²SCAN single point, 4 runs: from 82 s (12 atoms, 768 k-points) to 2.8 min (24 atoms, 384 k-points) on 16 vCPUs (Intel Xeon), summing to 8.5 min.", "Together these used 7.5 vCPU-hours and 7 s of an H100.", "These runs were for 4 cuts of its faces together."]}}